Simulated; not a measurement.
{"formula": "KHSi2O5", "space_group": "Pnma", "property": "band gap", "method": {"name": "HSE06, without phonons or spin–orbit coupling, but for the values that name the coupling", "program": "dft"}, "notes": ["HSE06's band edges were sought on its k-mesh, at points where the ground state's bands lie at or near their edges, and where its own levels pointed to a narrower gap. So a place that symmetry doesn't fix is usually taken from those bands, and is only rough.", "Coordinates of k are in the reciprocal axes of the conventional cell."], "values": {"band_gap_eV": 6.96, "gap_type": "indirect, but nearly direct", "valence_top_at": "near k = (0, 0.33, 0.33)", "conduction_bottom_at": "Γ", "least_direct_gap_eV": 6.98, "least_direct_gap_at": "Γ", "band_gap_with_spin_orbit_eV": 6.96}, "structure": {"cell": {"a": 12.471, "b": 8.16, "c": 4.738}, "sites": [["K", "4c", 0.0395, 0.25, 0.465], ["H", "4a", 0, 0, 0], ["Si", "8d", 0.1867, 0.5621, 0.9779], ["O", "4c", 0.3146, 0.25, 0.5967], ["O", "8d", 0.0753, 0.5077, 0.8419], ["O", "8d", 0.2152, 0.0522, 0.2505]], "relaxed_in": "r²SCAN", "starting_structure": "a calculated one from the Materials Project"}, "ground_state": {"method": "r²SCAN", "program": "dft", "energy_above_hull_meV_per_atom": 0, "band_gap_eV": 5.82, "magnetic_order": "none"}, "notes_on_the_results": {"notes": ["Spin–orbit coupling doesn't change the gap in r²SCAN on this structure, and so is taken not to change HSE06's."], "on_the_method": {"known_error": "In our tests on 19 crystals other than halides to which it gave over 6 eV, HSE06 missed the measured gap, mostly an edge of absorption, by 0.65 eV on average, and was usually too narrow."}}, "run_times": {"this_property": ["HSE06 single point with band energies (36 atoms, 18 k-points, bands at 8 k-points): 56 s on 16 vCPUs (AMD EPYC).", "r²SCAN+SOC single point with band energies (36 atoms, 24 k-points, with a search for the band edges over many further k-points): 29 s on 16 vCPUs (AMD EPYC).", "Together these used 23 vCPU-minutes.", "Of these, the runs added for a study of the band edges with spin–orbit coupling (methods run: r²SCAN+SOC) used 7.7 vCPU-minutes.", "A calculation may also rest on runs that weren't added for it."]}}